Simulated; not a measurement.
{"formula": "PbS", "space_group": "Fm-3m", "property": "a dopant's or impurity's charge states, levels and formation energy", "of": {"defect": "Cu on Pb's site"}, "series": ["Guests on Pb's site in PbS (Fm-3m)", "Cu on Pb's site in different crystals"], "results": {"r²SCAN+rVV10": {"method": {"name": "r²SCAN+rVV10 supercell at one k-point, searched from several starting structures in PBEsol, corrected for its size, and set against HSE06's band edges, with the energies of the states that are stable or nearly so from a larger supercell of 128 atoms at four k-points", "program": "VASP 6.6.1 for the supercells and the alignment of the band edges, and our DFT code for the host's permittivities, gap in HSE06 and competing phases, with our own scripts for the search, the relaxations and the size correction", "known_error": "As it's run here, against 45 measured levels of 3d metals on a site (19 in Si or Ge), this method was 0.21 eV off on average, or 17% of the gap (101% at worst), and mostly too high, where guessing mid-gap is 24% off. Any that it didn't find in the gap (8) count as at its edge. That missed our pass mark, since it often mistook the change from one guest to another. As it's run here, 30 levels of 3d metals were 0.19 eV from measured ones on average, or 22% of their mean depth, and mostly too high. Any that it didn't find in the gap (1) count as at its edge. For impurities of all sorts it missed our pass mark in Ge, since it lacked over a fifth of the levels and it often mistook the change from one guest to another: 29 levels were 24% of the gap off on average, and mostly too high. The tests of the method as it's run here weren't blind: the calculation, and our rules for which values count, were refined after results on those cases had been seen, though nothing was fitted to them. With earlier builds and no larger supercell, a blind test passed our mark on 28 levels of Ti to Cu, nearly all in tetrahedral semiconductors, whose depths were 0.18 eV from measured ones on average (21% of the mean depth), though both in gaps of over 3.5 eV were 0.8 eV too high. Formation energies were checked only for 8 interstitial 3d metals in Si, and were 0.43 eV (16%) from measured ones on average, and mostly too low.", "formation_energies": "They are VASP's, all lowered by 0.01 eV, which is our DFT code's difference from it on single points at a charge of −1, each with its own elements. That is because VASP's PAW files here are lighter."}, "values": {"host_band_gap_in_HSE06_eV": 0.8, "stable_charges": [0, -1], "transition_levels": [{"charges": "0/-1", "rests_on": "a hydrogen-like model with r²SCAN's band mass", "above_valence_band_eV": 0.0, "below_conduction_band_eV": 0.8, "kind": "shallow acceptor"}], "formation_energy_with_fermi_level_at_valence_band_top_eV": {"0": 0.88, "-1": 0.88}, "formation_energy_with_fermi_level_in_mid_gap_eV": 0.48, "growth_for_these_energies": {"favours_the_defect": "most", "chemical_potentials_from_elements_at_0_K_eV": {"Cu": -0.21, "Pb": -0.97}, "in_equilibrium_with": ["solid CuS from the Materials Project"]}}, "bader_charges": {"method": "Bader's partition of r²SCAN+rVV10's density in our DFT code, on VASP's structures and spins, in units of e. They are usually much smaller than formal charges.", "by_the_cell's_charge": {"−1": {"guest": 0.47, "atom_that_it_replaces": 1.06, "nearest_neighbours": [{"element": "S", "count": 3, "mean_charge": -1.04, "in_the_perfect_crystal": -1.06}]}}}, "second_code": {"method": "Our DFT code repeated the stable states in r²SCAN+rVV10 as single points on VASP's structures and spins, with its own PAW files and its own energies of the elements. It then searched each for a lower electronic state, with the spin free and the atoms held. The structures, the band edges, any change in a larger supercell and any hydrogen-like estimate are taken from the first calculation, so those aren't checked.", "formation_energy_from_the_elements_in_mid_gap": {"VASP_eV": 1.25, "dft_eV": 1.24, "difference_as_percent": -0.9}, "search_by_charge": {"−1": "It found no state more than 0.05 eV lower."}}}, "HSE06": {"method": {"name": "HSE06 supercell at one k-point, with the atoms relaxed from where r²SCAN+rVV10 left them after a search in PBEsol, and corrected for its size, with r²SCAN+rVV10's changes of energy in a larger supercell of 128 atoms at four k-points", "program": "Our DFT code, after the semilocal runs in VASP 6.6.1, with our own scripts for the search, the relaxations and the size correction", "known_error": "As it's run here, against 45 measured levels of 3d metals on a site (19 in Si or Ge), this method was 0.18 eV off on average, or 16% of the gap (101% at worst), where guessing mid-gap is 24% off. Any that it didn't find in the gap (7) count as at its edge. That missed our pass mark, since it often mistook the change from one guest to another. As it's run here, 30 levels of 3d metals were 0.18 eV from measured ones on average, or 21% of their mean depth. Any that it didn't find in the gap (5) count as at its edge. For impurities of all sorts it missed our pass mark in Ge, since it lacked over a fifth of the levels and it often mistook the change from one guest to another: 30 levels were 24% of the gap off on average, and mostly too high. The tests of the method as it's run here weren't blind: the calculation, and our rules for which values count, were refined after results on those cases had been seen, though nothing was fitted to them."}, "values": {"host_band_gap_eV": 0.8, "stable_charges": [0, -1], "transition_levels": [{"charges": "0/-1", "rests_on": "a hydrogen-like model with r²SCAN's band mass", "above_valence_band_eV": 0.0, "below_conduction_band_eV": 0.8, "kind": "shallow acceptor"}]}}, "DD-RSH-CAM": {"method": {"name": "DD-RSH-CAM supercell at one k-point, with the atoms relaxed from where r²SCAN+rVV10 left them after a search in PBEsol, and corrected for its size, with r²SCAN+rVV10's changes of energy in a larger supercell of 128 atoms at four k-points", "program": "Our DFT code, after the semilocal runs in VASP 6.6.1, with our own scripts for the search, the relaxations and the size correction", "known_error": "As it's run here, against 42 measured levels of 3d metals on a site (19 in Si or Ge), this method was 0.23 eV off on average, or 19% of the gap (89% at worst), where guessing mid-gap is 24% off. Any that it didn't find in the gap (7) count as at its edge. That missed our pass mark, since it often mistook the change from one guest to another. It gave no value for 3 more. As it's run here, 27 levels of 3d metals were 0.44 eV from measured ones on average, or 51% of their mean depth. We count that as a miss. Any that it didn't find in the gap (7) count as at its edge. It gave no value for 3 more, which may be the harder ones. For impurities of all sorts it missed our pass mark in Ge, since it lacked over a fifth of the levels and it often mistook the change from one guest to another: 30 levels were 23% of the gap off on average, and mostly too high. The tests of the method as it's run here weren't blind: the calculation, and our rules for which values count, were refined after results on those cases had been seen, though nothing was fitted to them."}, "values": {"host_band_gap_eV": 0.59, "stable_charges": [0, -1], "transition_levels": [{"charges": "0/-1", "rests_on": "a hydrogen-like model with r²SCAN's band mass", "above_valence_band_eV": 0.0, "below_conduction_band_eV": 0.59, "kind": "shallow acceptor"}]}}}, "agreement": "The functionals r²SCAN+rVV10, HSE06 and DD-RSH-CAM agree that this defect can turn negative (an acceptor level), and that it is stable at a charge of 0 and −1. A level counts here however deep it is, and needn't dope the crystal. The one level that can be compared is (0/−1): r²SCAN+rVV10, HSE06 and DD-RSH-CAM make it shallow by the same hydrogen-like model, and differ by under 1% of the gap. These results aren't independent: the hybrids start from r²SCAN+rVV10's structures and spins, or from each other's, and try no other charge, and r²SCAN+rVV10 takes HSE06's band edges.", "formation_energy_from_the_elements_in_mid_gap": {"about": "The guest comes from its element at 0 K, and any atom that it replaces returns to its own, so no compound limits their chemical potentials. The Fermi level is in the middle of HSE06's gap, and each method has its own lowest charge there. The elements have r²SCAN's structures and magnetic orders in each method, but for weak moments and moves worth under 0.05 eV, and any change that r²SCAN found in a larger supercell is added in each. Unless it's noted otherwise, the r²SCAN and rev-vdW-DF2 values are VASP's, shifted by our DFT code's difference from it on single points in r²SCAN. The HSE06 value comes from the same code and supercells as its levels, with no dispersion forces. The rev-vdW-DF2 value comes from single points in VASP on r²SCAN's structures and spins, at each charge within 0.5 eV of the lowest in r²SCAN. HSE06's and rev-vdW-DF2's formation energies haven't been checked against measurements.", "r²SCAN+rVV10": {"program": "VASP, shifted towards our DFT code", "charge": -1, "energy_eV": 1.24}, "HSE06": {"program": "our DFT code", "charge": -1, "energy_eV": 0.74, "by_charge_with_fermi_level_at_valence_band_top_eV": {"−1": 1.14}}, "rev-vdW-DF2": {"program": "VASP, shifted towards our DFT code", "charge": -1, "energy_eV": 1.14}, "agreement": {"on_the_sign": "they agree", "spread_eV": 0.5, "spread_as_percent_of_the_mean_size": 48}}, "explaining_quantities": {"about": "These are for the first supercell, and the charges that came out stable, except those whose energy is only an estimate. Each functional relaxes from the last one's structure, and stops once it's predicted to gain under 8 meV more (16 in r²SCAN, after its first step), so distances may be a few hundredths of an Å off its own minimum, or still the last one's. One k-point can split bonds that should be equal, by as much as 6% for a soft centre in a narrow gap, and so a splitting of that size doesn't show a real distortion. A guest's move off its site may be false too. Orbitals are Kohn–Sham ones at the supercell's one k-point, which misses the band edges, and count from that functional's own valence-band top with no correction for the cell's charge, so they aren't transition levels. The nearest atoms needn't all be bonded.", "host_band_edges_on_r²SCAN+rVV10's_structure_with_the_mean_potentials_aligned": {"r²SCAN+rVV10": {"valence_band_top_eV": 0.0, "conduction_band_bottom_eV": 0.6}, "HSE06": {"valence_band_top_eV": -0.15, "conduction_band_bottom_eV": 0.66}}, "host_static_permittivity_in_r²SCAN_principal_values": [217.1, 217.1, 217.1], "r²SCAN+rVV10": {"moments_and_shares": "within VASP's atomic spheres", "nearest_atoms_of_the_replaced_atom_Å": {"S": [2.97, 2.97, 2.97, 2.97, 2.97, 2.97]}, "by_charge": {"-1": {"nearest_atoms_Å": {"S": [2.27, 2.27, 2.27], "Pb": [3.24, 3.24, 3.3]}, "guest_off_its_site_Å": 1.34, "largest_move_of_a_host_atom_Å": 0.23, "the_cell's_moment_μB": 0, "highest_filled_orbital": {"eV": -0.37, "percent_on_the_guest": 25}, "lowest_empty_orbital": {"eV": 0.97, "percent_on_the_guest": 1}}}}, "HSE06": {"moments_and_shares": "Hirshfeld's and Voronoi's, in our DFT code", "nearest_atoms_of_the_replaced_atom_Å": {"S": [2.97, 2.97, 2.97, 2.97, 2.97, 2.97]}, "by_charge": {"-1": {"nearest_atoms_Å": {"S": [2.31, 2.31, 2.31], "Pb": [3.26, 3.26, 3.32]}, "guest_off_its_site_Å": 1.31, "largest_move_of_a_host_atom_Å": 0.2, "the_cell's_moment_μB": 0, "highest_filled_orbital": {"eV": -0.45, "percent_on_the_guest": 1}, "lowest_empty_orbital": {"eV": 1.21, "percent_on_the_guest": 1}}}}, "DD-RSH-CAM": {"moments_and_shares": "Hirshfeld's and Voronoi's, in our DFT code", "nearest_atoms_of_the_replaced_atom_Å": {"S": [2.97, 2.97, 2.97, 2.97, 2.97, 2.97]}, "by_charge": {"-1": {"nearest_atoms_Å": {"S": [2.35, 2.35, 2.36], "Pb": [3.35, 3.35, 3.41]}, "guest_off_its_site_Å": 1.18, "largest_move_of_a_host_atom_Å": 0.2, "the_cell's_moment_μB": 0, "highest_filled_orbital": {"eV": -0.47, "percent_on_the_guest": 1}, "lowest_empty_orbital": {"eV": 1.02, "percent_on_the_guest": 1}}}}}, "structure": {"host": {"relaxed_in": "r²SCAN+rVV10", "relaxed_by": "our DFT code", "cell": {"a": 5.942}, "sites": [["Pb", "4a", 0, 0, 0], ["S", "4b", 0.5, 0.5, 0.5]], "starting_structure": "a measured one from the Crystallography Open Database"}, "defect_in_r²SCAN+rVV10": {"supercell_vectors_Å": [[8.913, 0.0, -8.913], [0.0, 8.913, -8.913], [8.913, 8.913, 0.0]], "the_16_nearest_atoms_from_the_guest_by_charge_Å": {"-1": [["S", 2.0, -0.75, -0.76], ["S", -0.79, 1.98, -0.79], ["S", -0.76, -0.75, 2.01], ["Pb", -0.71, 2.22, 2.25], ["Pb", 2.26, 2.22, -0.72], ["Pb", 2.27, -0.75, 2.27], ["S", 2.19, 2.21, 2.18], ["S", -0.77, -0.79, -3.86], ["S", -3.86, -0.79, -0.78], ["S", -0.8, -3.9, -0.81], ["Pb", -0.7, 2.15, -3.65], ["Pb", -3.65, 2.15, -0.71], ["Pb", -3.64, -0.75, 2.18], ["Pb", 2.19, -0.75, -3.65], ["Pb", -0.71, -3.68, 2.16], ["Pb", 2.17, -3.68, -0.71]]}}}, "notes": {"on all the methods": ["Charges from +1 to −3 were calculated, in a supercell of 54 atoms whose images lie 12.6 Å apart. There, at one mean-value k-point, away from Γ, VASP relaxed 31 defect structures with PBEsol, and then, with r²SCAN+rVV10, the best at each charge that the defect held. A relaxation stops, often at its first step in the second functional, once it is predicted to gain under 4 meV more in the first or 8 meV in the second (16 after its first step), and that gain is counted. One that runs out of steps may have up to 50 meV left. The size correction (after Kumagai and Oba) uses a static permittivity of over 200. Of the structures in PBEsol, 12 began from random distortions, at a charge of −1. Where PBEsol left other forms near the best there, the lowest few were relaxed in r²SCAN+rVV10 too. Last, four in PBEsol began from the best structure of a nearby charge. That stage found no clearly lower state that is counted.", "Only the nearest neighbours are listed, so longer bonds may be left out.", "Every value leaves out spin–orbit coupling, which in r²SCAN+rVV10 narrows the host's gap by 0.48 eV (82%).", "The host was relaxed with its symmetry kept. On a coarser k-mesh that both codes took, VASP's gap with the supercell's PAW files differs from our DFT code's in HSE06 by +0.011 eV (+1.4%), and in DD-RSH-CAM by +0.051 eV (+8.7%). The conduction-band bottom is set by our DFT code's gap, so depths below it from VASP's cells would change by as much against VASP's own.", "DD-RSH-CAM's share of exact exchange comes from the electronic permittivity in r²SCAN, and wasn't made self-consistent. Fitted to the screening in the random-phase approximation on r²SCAN's bands, its inverse range is 1.22 Å⁻¹.", "Spin–orbit coupling closes the host's gap in r²SCAN, or nearly does, and may invert its bands, so that gap's change may understate how far the edges move.", "The search can still miss a lower structure. In 91 settled defects of a random sample, twelve further random starting structures at each charge that they held lowered the least energy at some Fermi level by over 0.1 eV in 11, in r²SCAN's first supercell. The median of those falls was 0.4 eV (17% of the gap), and the largest 1.9 eV. Counting unstable charges too, 27 of 424 states fell by over 0.1 eV. This record's values include no such further random structures.", "To scale any error here, 0.1 eV is 12% of this crystal's gap in HSE06. The tests and other runs of ours that the methods' notes cite mostly used earlier builds of the programs."], "on r²SCAN+rVV10": ["Aligned by the mean electrostatic potential, HSE06's valence-band top lies 0.15 eV below r²SCAN+rVV10's, and its conduction-band bottom 0.06 eV above r²SCAN+rVV10's, whose gap is 0.60 eV with the supercell's settings. Unless it is said below, a deep level stays put while those edges move, so its depth changes by that edge's shift.", "With r²SCAN+rVV10, VASP also relaxed the states that are stable or nearly so in a larger supercell, of 128 atoms whose images lie 16.8 Å apart, and corrected them likewise. That changed their energies by +0.17 eV at −1. In that cell they and the perfect crystal were last relaxed with four k-points in place of one, which by itself changed their energies by up to 0.02 eV. The results include those changes, while the structures are the first cell's. Any other charge takes the change of the nearest one that was repeated. Counting from the valence-band top, the first cell alone gave (0/−1) shallow, under 0.01 eV from the valence-band top by a hydrogen-like model. A still larger cell might move the formation energy by up to as much again, either way.", "The level (0/−1) is shallow: no deeper state of its hole was found by a search that began in PBEsol, and a hydrogen-like model with a calculated band mass of 0.16 free-electron masses binds it by under 0.01 eV.", "At a charge of −1, it has 3 S at 2.27 Å, where Pb had 6 S at 2.97 Å (of which 3 S are now 4.01 to 4.06 Å away), and lies 1.3 Å off the site.", "Where Cu has a partly filled d or f shell, its levels are less sure, since r²SCAN misplaces such a shell.", "With the Fermi level at the valence-band top, the formation energy is 2.27 eV at a charge of +1. By these runs that charge is never stable, and in a larger cell the defect may not keep it.", "The chemical potentials rest on energies at 0 K in r²SCAN+rVV10, by our DFT code, of the elements, the host and any competing phases, each relaxed within its symmetry and searched for lower magnetic states in small cells. Those phases were picked from lists of known and predicted crystals by earlier calculations and learned potentials' estimates, so one may have been missed. Unmeasured cells that seem to be only the host with a little of the guest weren't counted.", "The formation energy depends only on the difference between the two chemical potentials, and other pairs may give the same."], "on HSE06": ["Our DFT code then relaxed the perfect cell and four of the defect's structures in HSE06, on the same lattice but without dispersion forces. The perfect cell's atoms hardly moved. The valence-band top is the perfect cell's highest level, moved by HSE06's step from its k-point to the true top, and the gap of 0.8 eV is HSE06's by our DFT code.", "At each structure's end our DFT code searched for a lower electronic state, with the net spin free. The atoms were held in that search, so it can miss a state that is lower only once they have moved. For the states that count it found none more than 0.03 eV lower.", "With r²SCAN+rVV10, VASP also relaxed the states that are stable or nearly so in a larger supercell, of 128 atoms whose images lie 16.8 Å apart, and corrected them likewise. That changed their energies by +0.17 eV at −1. In that cell they and the perfect crystal were last relaxed with four k-points in place of one, which by itself changed their energies by up to 0.02 eV. HSE06 wasn't run in that cell, and its energies at those charges are given the same changes. Any other charge takes the change of the nearest one that was repeated.", "As the Fermi level rises through the gap, the defect's charge goes from 0 to −1. (0/−1) is shallow: no deeper state of its hole was found, and a hydrogen-like model with a calculated band mass of 0.16 free-electron masses binds it by under 0.01 eV. No positive state was found to be stable in the gap.", "Counting from the valence-band top, the study from r²SCAN+rVV10's energies, in the same gap, has (0/−1) shallow, under 0.01 eV from the valence-band top by a hydrogen-like model.", "At a charge of −1, it has 3 S at 2.31 Å, where Pb had 6 S at 2.97 Å (of which 3 S are now 4.01 to 4.06 Å away), and lies 1.3 Å off the site.", "The defect's own relaxation in HSE06 gained 0.07 eV at +1, 0.08 eV at 0 and 0.04 eV at −1.", "Where Cu has a partly filled d or f shell, its levels are less sure, since its starting structures and spins come from semilocal functionals, and a hybrid too can misplace such a shell.", "These further numbers aren't settled. Another state at a charge of 0 isn't counted, since some of the charge is in a band. If it is counted, then by HSE06's own states, at +1, 0 and −1, (0/−1) lies 0.33 eV inside the valence band. The energy of so spread a hole depends on the cell. At its one k-point, the perfect crystal's highest filled level lies 0.40 eV below the valence-band top, and the hole gains up to 0.09 eV by exchange with itself.", "A shallow level's depth isn't the hybrid's own, since the model takes the mass and permittivity that the study in r²SCAN used."], "on DD-RSH-CAM": ["Our DFT code then relaxed the perfect cell and four of the defect's structures in DD-RSH-CAM, on the same lattice but without dispersion forces. The perfect cell's atoms hardly moved. The valence-band top is the perfect cell's highest level, moved by DD-RSH-CAM's step from its k-point to the true top, and the gap of 0.6 eV is DD-RSH-CAM's by our DFT code. DD-RSH-CAM's share of exact exchange falls from 100% at short range to 7% at long range, which is the inverse of the crystal's electronic permittivity, and is half way between at 0.4 Å.", "At each structure's end our DFT code searched for a lower electronic state, with the net spin free. The atoms were held in that search, so it can miss a state that is lower only once they have moved. For the states that count it found none more than 0.03 eV lower.", "With r²SCAN+rVV10, VASP also relaxed the states that are stable or nearly so in a larger supercell, of 128 atoms whose images lie 16.8 Å apart, and corrected them likewise. That changed their energies by +0.17 eV at −1. In that cell they and the perfect crystal were last relaxed with four k-points in place of one, which by itself changed their energies by up to 0.02 eV. DD-RSH-CAM wasn't run in that cell, and its energies at those charges are given the same changes. Any other charge takes the change of the nearest one that was repeated.", "As the Fermi level rises through the gap, the defect's charge goes from 0 to −1. (0/−1) is shallow: no deeper state of its hole was found, and a hydrogen-like model with a calculated band mass of 0.16 free-electron masses binds it by under 0.01 eV. No positive state was found to be stable in the gap.", "Counting from the valence-band top, the study from r²SCAN+rVV10's energies, in HSE06's gap of 0.8 eV, has (0/−1) shallow, under 0.01 eV from the valence-band top by a hydrogen-like model.", "At a charge of −1, it has 3 S at 2.35 Å, where Pb had 6 S at 2.97 Å (of which 3 S are now 3.88 to 3.93 Å away), and lies 1.2 Å off the site.", "In DD-RSH-CAM some of the charge is in a band at a charge of 0, so that state is left out.", "The defect's own relaxation in DD-RSH-CAM gained 0.10 eV at +1 and 0.09 eV at −1.", "Where Cu has a partly filled d or f shell, its levels are less sure, since its starting structures and spins come from semilocal functionals, and a hybrid too can misplace such a shell.", "These further numbers aren't settled. A state at a charge of 0 isn't counted, since some of the charge is in a band. If it is counted, then by DD-RSH-CAM's own states, at +1, 0 and −1, (0/−1) lies 0.32 eV inside the valence band. The energy of so spread a hole depends on the cell. At its one k-point, the perfect crystal's highest filled level lies 0.43 eV below the valence-band top, and the hole gains up to 0.12 eV by exchange with itself.", "A shallow level's depth isn't the hybrid's own, since the model takes the mass and permittivity that the study in r²SCAN used."]}, "run_times": ["HSE06 single point, with a search for lower states, in our DFT code (54 atoms): 403 s on 8 vCPUs (Intel Xeon).", "HSE06 relaxation, with a search for lower states, in our DFT code, 5 runs (54 atoms): 96 to 1,211 s each on 8 vCPUs (AMD EPYC, Intel Xeon).", "HSE06 band edges of the host in our DFT code (2 atoms): 17 s on 16 vCPUs (AMD EPYC).", "DD-RSH-CAM single point, with a search for lower states, in our DFT code (54 atoms): 337 s on 8 vCPUs (Intel Xeon).", "DD-RSH-CAM relaxation, with a search for lower states, in our DFT code, 5 runs (54 atoms): 187 to 3,646 s each on 8 vCPUs (AMD EPYC, Intel Xeon).", "DD-RSH-CAM band edges of the host in our DFT code (2 atoms): 12 s on 16 vCPUs (Intel Xeon).", "HSE06 single point of a reference in our DFT code, 2 runs (1 atoms): 14 to 21 s each on 8 vCPUs (AMD EPYC).", "r²SCAN+rVV10 single point, with a search for lower states, in our DFT code, 2 runs (54 atoms): 97 to 119 s each on 8 vCPUs (Intel Xeon).", "r²SCAN+rVV10 single point of a reference in our DFT code, 2 runs (1 atoms): 3 to 4 s each on 8 vCPUs (AMD EPYC)."]}